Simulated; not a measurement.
{"formula": "C9H7NaO7", "space_group": "P-1", "property": "surface energy and band edges", "of": {"face": "(1 1 1)", "termination": "H, with H (out of HO) at 0.14 Å, NaC2 at 0.85 Å, O (out of HO) at 1.10 Å and O at 1.48 Å beneath it as cut"}, "method": {"name": "r²SCAN+rVV10 on a slab, with HSE06 for the band edges that are marked so", "program": "dft", "known_error": "In our tests on ten faces, ionisation energies were on average 0.4 eV off in HSE06 and 0.8 in r²SCAN, and up to 1.1 and 1.7 too low (MgO), and seven faces' affinities 0.3 and 0.4 eV off on average, and up to 0.9 and 1.2; the surface energy is untested."}, "notes": ["The cut isn't flat, but goes round some atoms.", "The cut breaks 4.5 Na–O (2.33 to 2.37 Å) bonds per nm², for the two new faces together.", "The slab is bare and stoichiometric. A learned potential (PET-OMat) chose its cut and starting positions, from which r²SCAN+rVV10 relaxed it, with its middle held. A reconstruction may have been missed.", "The remaining notes are on the crystal's structure and ground state.", "The gap in r²SCAN+rVV10 is typically 20 to 30% too narrow, by our tests."], "caution": "The crystal's structure or ground state is in some doubt; see the notes after the results.", "values": {"surface_energy_J_per_m2": 0.24, "ionisation_energy_eV": 6.17, "electron_affinity_eV": 2.73, "ionisation_energy_hse06_eV": 6.67, "electron_affinity_hse06_eV": 2.38, "gap_at_face_eV": 3.44, "tensile_surface_stress_averaged_over_directions_N_per_m": 0.2, "outer_atoms_move_out_from_slab_middle_A": {"H": -0.03}}, "structure": {"cell": {"a": 6.873, "b": 6.876, "c": 10.524, "alpha": 87.86, "beta": 83.17, "gamma": 68.17}, "sites": [["Na", "2i", 0.2163, 0.3234, 0.4123], ["H", "2i", -0.0317, 0.8238, 0.0876], ["H", "2i", 0.0684, 0.3396, 0.1588], ["H", "2i", 0.1146, 0.7573, 0.6942], ["H", "2i", 0.2013, 0.513, 0.6757], ["H", "2i", 0.2403, 0.9853, 0.5739], ["H", "2i", 0.2375, 0.7695, 0.8999], ["H", "2i", 0.3004, 0.2667, 0.8519], ["C", "2i", 0.0244, 0.8289, 0.3367], ["C", "2i", 0.1273, 0.8071, 0.1012], ["C", "2i", 0.1827, 0.8123, 0.2236], ["C", "2i", 0.2773, 0.776, 0.9958], ["C", "2i", 0.3599, 0.2854, 0.1031], ["C", "2i", 0.3899, 0.7861, 0.2409], ["C", "2i", 0.4441, 0.8089, 0.3722], ["C", "2i", 0.4605, 0.2466, 0.865], ["C", "2i", 0.4835, 0.7499, 0.0122], ["O", "2i", 0.0533, 0.693, 0.4185], ["O", "2i", 0.0769, 0.6348, 0.7111], ["O", "2i", 0.1497, 0.0034, 0.6629], ["O", "2i", 0.1688, 0.3104, 0.0771], ["O", "2i", 0.309, 0.9618, 0.4368], ["O", "2i", 0.3872, 0.3154, 0.5921], ["O", "2i", 0.4057, 0.292, 0.2113]], "relaxed_in": "r²SCAN+rVV10", "starting_structure": "a measured one from the Crystallography Open Database", "slab": {"atoms": 192, "thickness_A": 20.8, "surface_cell": {"a": 7.71, "b": 11.87, "gamma": 74.9}}}, "ground_state": {"method": "r²SCAN+rVV10", "program": "dft", "energy_above_hull_meV_per_atom": 132, "magnetic_order": "none"}, "notes_on_the_results": {"notes": ["The remaining notes are on the crystal's structure and ground state.", "Its volume ends 5% smaller than in the measured structure from which it began."]}, "run_times": {"this_property": ["The learned potential PET-OMat, first guess at the structure, which DFT may not use (48 atoms): 31 s on 4 vCPUs (AMD EPYC).", "The learned potential PET-OMat, screening and relaxations of candidate slabs, 5 runs: from 9 s (at most 128 atoms) to 28 min (at most 200 atoms, 6 faces) on 16 vCPUs (AMD EPYC), summing to 58 min.", "r²SCAN+rVV10 relaxation in a fixed cell, 6 runs (6 k-points, cell with vacuum): from 50 s (96 atoms, 12 steps) to 2.9 min (192 atoms, 17 steps) on 16 vCPUs (AMD EPYC), summing to 8.7 min.", "r²SCAN+rVV10 single point, 12 runs: from 7 s (48 atoms, 24 k-points) to 48 s (192 atoms, 6 k-points, cell with vacuum) on 16 vCPUs (AMD EPYC), summing to 4.1 min.", "r²SCAN+rVV10 single point with band energies, 5 runs: from 7 s (48 atoms, 12 k-points, bands at 1 k-point) to 87 s (192 atoms, 6 k-points, bands at 17 k-points, cell with vacuum) on 16 vCPUs (AMD EPYC), summing to 4.2 min.", "HSE06 single point with band energies (48 atoms, 12 k-points, bands at 3 k-points): 21 s on 16 vCPUs (AMD EPYC).", "HSE06 single point, 3 runs (4 k-points, cell with vacuum): from 62 s (96 atoms) to 2.5 min (144 atoms) on 16 vCPUs (AMD EPYC), summing to 4.8 min.", "Together these used 22 vCPU-hours.", "These runs were for 3 cuts of its faces together."]}}